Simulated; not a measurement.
{"formula": "BaYF5", "space_group": "P-1", "property": "orbital make-up of the electronic states", "method": {"name": "r²SCAN, with Löwdin's projections of the states", "program": "our DFT code", "known_error": "In our tests on 61 crystals, our DFT code and VASP agreed within 0.05 eV on a centre and 1 point on a share nine times in ten, but another choice of orbitals often changes a share by 10 to 60% of itself, and typically moves a centre by 0.1 eV, or by 0.3 for an early metal's d and 0.7 for a metal's p."}, "notes": ["Our DFT code projects the states on free atoms' orbitals, made orthogonal by Löwdin's method, and our own script averages over energy, so counts and shares are approximate.", "A shell's centre is the mean energy of the middle 80% of its filled states, over all its element's atoms, and its marks are the means around their 10% and 90% points. Its count includes its share of the bonds, so a formally empty shell has one too.", "What a shell has below the lowest energy that is counted, as in the 2s bands of N, O and F, is left out, so its count can be short.", "Energies are from the valence-band top, and states are counted down to −12 eV, or −17 for Ba 5p. A shell may have gaps between its marks, so its centre is a mean and needn't be a level. Weight in a distant band can pull a mark far out, and the centre too.", "The shares of the highest filled and the lowest empty state are means over any states that are degenerate with them. Those within 0.3 eV can differ, since a flatter band nearby can outweigh that state.", "The rest of the states lies in shells that aren't named, such as most elements' outer s, or in no orbital, as between the atoms. At the lowest empty state it is so large that the named shells are a poor description. Most metals' empty p shells aren't projected on, so their neighbours' counts and shares take in part of that weight.", "The empty d shell of Ba is projected on for the shares, and not for the counts.", "The d shells of Ba and Y are wide enough to take in part of the neighbours' states, so their weight in the filled states can be too high.", "These states are calculated without spin–orbit coupling, which would split Ba 5p.", "The remaining notes are on the crystal's structure and ground state.", "The gap of a halide in r²SCAN is typically 25 to 35% too narrow, by our tests."], "caution": "The crystal's structure or ground state is in some doubt; see the notes after the results.", "structure": {"cell": {"a": 7.5, "b": 8.453, "c": 10.826, "alpha": 77.43, "beta": 74.61, "gamma": 71.05}, "sites": [["Ba", "2i", 0.2068, 0.0188, 0.2717], ["Ba", "2i", 0.2667, 0.6606, 0.571], ["Ba", "2i", 0.2853, 0.2831, 0.9065], ["Y", "2i", 0.2179, 0.5134, 0.2427], ["Y", "2i", 0.2363, 0.8352, 0.9239], ["Y", "2i", 0.27, 0.1757, 0.569], ["F", "2i", 0.096, 0.7286, 0.3655], ["F", "2i", 0.1088, 0.0514, 0.0437], ["F", "2i", 0.1031, 0.6394, 0.057], ["F", "2i", 0.1187, 0.411, 0.6933], ["F", "2i", 0.1196, 0.2977, 0.396], ["F", "2i", 0.1289, 0.7617, 0.784], ["F", "2i", 0.1574, 0.9829, 0.5374], ["F", "2i", 0.2057, 0.3225, 0.1436], ["F", "2i", 0.182, 0.0743, 0.7773], ["F", "2i", 0.3434, 0.7361, 0.1267], ["F", "2i", 0.3629, 0.425, 0.4218], ["F", "2i", 0.4913, 0.0843, 0.3906], ["F", "2i", 0.4693, 0.6018, 0.8493], ["F", "2i", 0.4766, 0.945, 0.8983], ["F", "2i", 0.4905, 0.2412, 0.6449]], "relaxed_in": "r²SCAN", "starting_structure": "a calculated one from the Alexandria database"}, "values": {"filled_shells": {"Ba 5p": {"electrons_per_atom": 5.9, "centre_eV": -8.55, "lower_mark_eV": -8.8, "upper_mark_eV": -6.9}, "Y 4d": {"electrons_per_atom": 0.9, "centre_eV": -2.25, "lower_mark_eV": -2.9, "upper_mark_eV": -1.2}, "F 2p": {"electrons_per_atom": 5.7, "centre_eV": -1.44, "lower_mark_eV": -2.6, "upper_mark_eV": -0.4}}, "shares_within_0.3_eV_of_the_valence_band_top_percent": {"F 2p": 98, "Y 4d": 1, "the rest": 1}, "shares_within_0.3_eV_of_the_conduction_band_bottom_percent": {"Y 4d": 45, "Ba 5d": 34, "F 2p": 6, "the rest": 15}, "shares_of_the_highest_filled_state_percent": {"F 2p": 98, "Y 4d": 1, "the rest": 1}, "shares_of_the_lowest_empty_state_percent": {"Ba 5d": 20, "Y 4d": 13, "F 2p": 2, "the rest": 65}}, "ground_state": {"method": "r²SCAN", "program": "our DFT code", "energy_above_hull_meV_per_atom": 38, "magnetic_order": "none"}, "notes_on_the_results": {"notes": ["The highest energy at which Ba 5p holds most of the states is −8.27 eV, and the next band begins 5.15 eV above that.", "The remaining notes are on the crystal's structure and ground state.", "The crystal's relaxation moved far from the starting structure.", "Another structure of this formula, one from the Materials Project in space group C2/c, lies 30 meV per atom below the crystal."]}, "run_times": {"this_property": ["Our DFT code, r²SCAN single point with density of states, 2 runs (42 atoms, 48 k-points, 336-point k-mesh for the density of states): 3.3 to 3.6 min each on 16 vCPUs (Intel Xeon).", "Of these, the runs added for the analysis of the shells (methods run: r²SCAN) used 58 vCPU-minutes.", "Of these, the runs added for the analysis of the band edges (methods run: r²SCAN) used 53 vCPU-minutes.", "A calculation may also rest on runs that weren't added for it."]}}